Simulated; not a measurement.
{"formula": "Na2FeGeCl6", "space_group": "P1", "property": "magnetic ground state among collinear orders", "method": {"name": "r²SCAN+U (U = 2.5 eV on Fe)", "program": "dft", "known_error": "On oxides and halides with a U in our tests, it told rightly whether a magnet has a net moment or is an antiferromagnet in 158 of 184, missed measured ordered moments by 0.3 μB on average, and gave an order to 10 of 11 that really have none. Its competing phases and elements may have used any of our builds. Put on one zero, their energies agreed within 0.13 meV per atom in nine of ten, but about one magnetic run in fifty ended in another state."}, "notes": ["The moments are spins alone, and a site's is that within a sphere whose radius is about 0.4 of its atom's shortest bond.", "A label such as Cl1 counts that element's sites, in the structure's order.", "In our tests on five chlorides and bromides, the gap in r²SCAN with a U was up to 1.5 eV too narrow.", "With a U, an order of the d orbitals can distort a crystal far more than it really does."], "caution": "Some of these results are doubtful; see the notes after them.", "values": {"magnetic_order": "antiferromagnetic", "kind_of_order_is_decided_in_this_method": true, "net_moment_μB_per_formula_unit": 0.0, "site_moments_μB": {"Fe": [3.59, -3.59], "Cl1": [0.03, -0.03]}, "list_of_orders": [{"order": "the ground state's order (spins opposed in all of the Fe–Fe pairs at 6.70 Å, half at 6.77 Å, none at 7.12 Å and none at 7.16 Å)", "energy_meV_per_magnetic_atom": -2.4}, {"order": "spins opposed in all of the Fe–Fe pairs at 6.70 Å, half at 6.77 Å, all at 7.12 Å and none at 7.16 Å", "energy_meV_per_magnetic_atom": -2.3}, {"order": "spins opposed in none of the Fe–Fe pairs at 6.70 Å, all at 6.77 Å, none at 7.12 Å and all at 7.16 Å", "energy_meV_per_magnetic_atom": -2.2}, {"order": "spins opposed in none of the Fe–Fe pairs at 6.70 Å, none at 6.77 Å, all at 7.12 Å and all at 7.16 Å", "energy_meV_per_magnetic_atom": -1.8}, {"order": "parallel spins", "energy_meV_per_magnetic_atom": 0}]}, "structure": {"cell": {"a": 6.698, "b": 6.762, "c": 7.122, "alpha": 62.04, "beta": 62.84, "gamma": 60.46}, "sites": [["Na", "1a", 0, 0, 0], ["Na", "1a", 0.4965, 0.486, 0.5224], ["Fe", "1a", 0.7898, 0.797, 0.6145], ["Ge", "1a", 0.289, 0.295, 0.1261], ["Cl", "1a", 0.0525, 0.6889, 0.8192], ["Cl", "1a", 0.1669, 0.5665, 0.34], ["Cl", "1a", 0.4331, 0.0529, 0.8227], ["Cl", "1a", 0.5768, 0.9138, 0.3441], ["Cl", "1a", 0.684, 0.4346, 0.8299], ["Cl", "1a", 0.9206, 0.1673, 0.3412]], "relaxed_in": "r²SCAN+U (U = 2.5 eV on Fe)", "starting_structure": "a calculated one from the Alexandria database"}, "ground_state": {"method": "r²SCAN+U", "program": "dft", "energy_above_hull_meV_per_atom": 50}, "notes_on_the_results": {"notes": ["By their coarse meshes of k-points, the list's energies can be several meV off.", "The crystal's relaxation began in space group R3 with 10 atoms in the primitive cell, and didn't keep that symmetry.", "Spins are opposed in all of the Fe–Fe pairs at 6.70 Å and in half at 6.77 Å. The spins form alternating (100) layers, 5.6 Å apart. With its spins parallel, the net moment is 4.00 μB per formula unit, which counts the spin outside the spheres too.", "This is the lowest state found from nine collinear starts. The list's distances and energies, per Fe, are from rougher runs with fewer k-points, on the structure relaxed from parallel spins. With the full k-points, and relaxed only where that promised a gain, this state lies 2.4 meV per Fe below parallel spins. Relaxing this order promised next to no gain, so its structure is the one to which the parallel start relaxed. The list leaves out further states, from −0.7 up.", "The electrons with a U may settle in several states, and this is the lowest that a search found in this cell. The orbitals with a U have less symmetry than the starting structure, and the atoms were free to follow. A run that starts from free atoms' orbitals, with high parallel spins, ends instead in a metal. That lies 74 meV per atom above the lowest state that a search of the orbitals finds, with both on a starting guess that a learned potential had relaxed and DFT hadn't."]}}